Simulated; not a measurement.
{"formula": "Tl3CeTe3", "space_group": "P2_1/m", "property": "relaxed structure and formation energy", "method": {"name": "r²SCAN+rVV10", "program": "our DFT code", "known_error": "On compounds with a large volume per atom in our tests, it missed measured formation enthalpies by 0.06 eV per atom and volumes by 1.7% on average. Its competing phases and elements may have used any of our builds. Put on one zero, their energies agreed within 0.13 meV per atom in nine of ten, but about one magnetic run in fifty ended in another state."}, "notes": ["The values with spin–orbit coupling rest on a further run, with no atom moved and the spins started along c. All the others leave it out. In our tests on six compounds, our DFT code and VASP differed by 0.01 eV per atom on average in the coupling's effect on the formation energy.", "The hull is built from a list of measured and predicted phases of these elements, in the same method. Most of those were relaxed by a learned potential and then loosely by DFT, which in a few left the potential's cell as it was.", "Without spin–orbit coupling, which lowers free atoms of Tl, Pb, Bi and Po, the cohesive energy is too high.", "A label such as Tl1 counts that element's sites, in the structure's order.", "The formation energy is relative to hcp Tl, fcc Ce and trigonal Te.", "Our list of phases has no other structure of this formula, so none was compared.", "r²SCAN leaves the 4f electron of trivalent Ce at the Fermi level, which can make an insulator a metal. A partly filled 4f shell has several states in r²SCAN, and a calculation can end in one that is up to 0.1 eV per atom above the lowest.", "Its gap is called direct or indirect in the zone of the magnetic cell, which is twice as large as the crystal's primitive cell and folds its bands.", "Beside the open 4f shell of trivalent Ce, Eu or Yb, the gap in r²SCAN+rVV10 usually opens at the 4f levels, and was 4 to 8 times too narrow in our tests on five oxides.", "With spin–orbit coupling a gap in r²SCAN+rVV10 is usually too narrow, so it needn't be nearer the real one than the gap without.", "r²SCAN+rVV10 can choose the wrong magnetic order, or give one to a crystal that really has none.", "The moment on Ce is the spin alone, without the orbital moment, which opposes the spin and is usually larger."], "caution": "Some of these results are doubtful; see the notes after them.", "values": {"formation_energy_eV_per_atom": -0.815, "energy_above_hull_meV_per_atom": 48, "cohesive_energy_eV_per_atom": 3.52, "band_gap_eV": 0.73, "gap_is_direct": true, "least_direct_gap_eV": 0.73, "density_g_per_cm3": 7.11, "volume_Å3_per_atom": 37.92, "magnetic_order": "antiferromagnetic", "kind_of_order_is_decided_in_this_method": false, "net_moment_μB_per_formula_unit": 0.0, "formation_energy_with_spin_orbit_eV_per_atom": -0.766, "band_gap_with_spin_orbit_eV": 0.6, "dimensions_of_bonding": 3, "is_polar": false, "nearest_neighbours_Å": {"Ce–Te": 3.15, "Tl–Te": 3.15}, "neighbours": {"Tl1": "3 Te at 3.22 Å and 2 Tl at 3.72 Å [TlTe₃, with angles of 91°]", "Tl2": "5 Te (1 at 3.15, 2 at 3.44 and 2 at 3.46 Å) and 2 Tl at 3.76 Å", "Tl3": "4 Te (2 at 3.26, 1 at 3.30 and 1 at 3.51 Å) and 2 Tl at 3.76 Å [TlTe₄, with angles of 88, 90, 98 and 172°]", "Ce": "6 Te at 3.15 to 3.26 Å [CeTe₆ octahedron, angles 86 to 94°]", "Te1": "3 Ce (2 at 3.21 and 1 at 3.26 Å) and 3 Tl (1 at 3.22 and 2 at 3.46 Å)", "Te2": "1 Ce at 3.17 Å and 5 Tl (2 at 3.22, 2 at 3.26 and 1 at 3.51 Å)", "Te3": "2 Ce at 3.15 Å and 4 Tl (1 at 3.15, 1 at 3.30 and 2 at 3.44 Å)"}, "lowest_mixture_of_other_formulas": [{"formula": "Tl9CeTe6", "space_group": "I4/m", "share_of_atoms": 0.571, "formation_energy_eV_per_atom": -0.578, "structure_is_from": "the Materials Project"}, {"formula": "TlCeTe2", "space_group": "R-3m", "share_of_atoms": 0.429, "formation_energy_eV_per_atom": -1.244, "structure_is_by_analogy": true}], "energy_above_that_mixture_meV_per_atom": 48}, "structure": {"cell": {"a": 9.305, "b": 4.605, "c": 12.646, "beta": 101.59}, "sites": [["Tl", "2e", -0.0482, 0.25, 0.1029], ["Tl", "2e", 0.6638, 0.25, 0.6617], ["Tl", "2e", 0.4759, 0.25, 0.1461], ["Ce", "2e", 0.1688, 0.25, 0.6236], ["Te", "2e", 0.0671, 0.25, 0.361], ["Te", "2e", 0.2837, 0.25, 0.8774], ["Te", "2e", 0.6131, 0.25, 0.4077]], "relaxed_in": "r²SCAN+rVV10", "before_relaxation": {"source": "a calculated one from the Alexandria database", "space_group": "P2_1/m", "cell": {"a": 9.63, "b": 4.639, "c": 13.353, "beta": 92.29}, "sites": [["Tl", "2e", 0.1151, 0.25, 0.1318], ["Tl", "2e", 0.6304, 0.25, 0.6195], ["Tl", "2e", 0.6429, 0.25, 0.1322], ["Ce", "2e", 0.1264, 0.25, 0.6256], ["Te", "2e", 0.1036, 0.25, 0.3855], ["Te", "2e", 0.1219, 0.25, 0.8638], ["Te", "2e", 0.6445, 0.25, 0.3744]]}}, "notes_on_the_results": {"notes": ["DFT reaches this structure both by itself and after a learned potential has taken the relaxation's first steps. No distortion of lower symmetry was looked for, except any that an order of spins or orbitals brings, so the crystal may be unstable against one.", "The crystal's relaxation moved far from the starting structure.", "Through its 3 Te, Tl1 shares edges with 1 Tl and 2 Ce, and corners with 8 Tl (Tl–Te–Tl 91 to 179°) and 1 Ce. Through its 5 Te, Tl2 shares edges with 4 Tl and 4 Ce, and corners with 5 Tl (Tl–Te–Tl 68 to 166°) and 4 Ce. Through its 4 Te, Tl3 shares edges with 3 Tl and 2 Ce, and corners with 9 Tl (Tl–Te–Tl 68 to 179°) and 1 Ce. Through its 6 Te, Ce shares edges with 8 Tl and 4 Ce, and corners with 6 Tl.", "The magnetic order is undecided, since the states that were compared may fill their orbitals differently.", "Spin–orbit coupling changes the gap by at most a third, and on average narrows the direct gaps by under a third of the least one, so the bands are taken not to be inverted by it. Its band edges weren't searched for again with spin–orbit coupling, so its gap with that may be too wide."]}, "run_times": {"relaxation_and_ground_state": ["The learned potential PET-MAD, first guess at the structure, which DFT may not use (14 atoms): 16 s on 4 vCPUs (AMD EPYC).", "Our DFT code, r²SCAN+rVV10 single point, 2 runs (14 atoms, 16 k-points, spin-polarised): 12 to 13 min each on 4 vCPUs (Intel Xeon).", "Our DFT code, r²SCAN+rVV10 single point, 21 runs (spin-polarised): from 62 s (14 atoms, 36 k-points, light settings) to 17 min (28 atoms, 32 k-points, light settings) on 16 vCPUs, summing to 1.9 h.", "Our DFT code, r²SCAN+rVV10 relaxation, with its SCF unconverged, 2 runs (14 atoms, 36 k-points, spin-polarised): 1.8 to 5.5 min each on 16 vCPUs.", "Our DFT code, r²SCAN+rVV10 relaxation, unconverged (14 atoms, 36 k-points, spin-polarised, 30 steps): 70 min on 16 vCPUs (Intel Xeon).", "Our DFT code, r²SCAN+rVV10 relaxation, 7 runs (14 atoms, spin-polarised): from 3.2 min (18 k-points, 2 steps) to 50 min (36 k-points, 21 steps) on 16 vCPUs (Intel Xeon), summing to 87 min.", "Our DFT code, r²SCAN+rVV10 single point (14 atoms, 24 k-points, light settings): 6 s on 4 vCPUs (AMD EPYC).", "Our DFT code, r²SCAN+rVV10 single point, 2 runs (28 atoms, spin-polarised, light settings): 26 s (36 k-points) and 62 s (12 k-points) on 16 vCPUs.", "Our DFT code, r²SCAN+rVV10 relaxation (28 atoms, 36 k-points, spin-polarised, 4 steps): 1.8 min on 16 vCPUs (Intel Xeon).", "Our DFT code, r²SCAN+rVV10 single point with band energies, 5 runs (28 atoms, spin-polarised): from 43 s (12 k-points, bands at 14 k-points) to 3.6 min (36 k-points, bands at 107 k-points) on 16 vCPUs (Intel Xeon), summing to 12 min.", "Our DFT code, r²SCAN+rVV10+SOC single point with band energies (28 atoms, 12 k-points, bands at 14 k-points): 3.6 min on 16 vCPUs (Intel Xeon).", "Together these used 81 vCPU-hours."]}}